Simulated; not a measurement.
{"formula": "Zn3(BO3)2", "space_group": "C2/c", "property": "Bader charges", "method": {"name": "r²SCAN, with Bader's analysis of the density", "program": "our DFT code", "known_error": "In our tests on over 100 crystals, our DFT code's and VASP's mean charges of an element differed by 0.01 e in the median, and by about 0.3 e at most, in perchlorates, where our DFT code's match a calculation with all the electrons."}, "notes": ["A Bader charge is not an oxidation state: in a salt it's usually smaller, and in an alloy it also counts how the atoms share the space.", "Our own script averages the atoms' charges, and gives any maximum of the density on a bond between two like atoms of a non-metal or metalloid to those atoms.", "The remaining notes are on the crystal's structure and ground state.", "The gap in r²SCAN is typically 20 to 30% too narrow, by our tests."], "values": {"mean_charges_e": {"Zn": 1.37, "B": 2.42, "O": -1.49}, "mean_basin_volumes_Å3": {"Zn": 10.5, "B": 1.5, "O": 14.6}}, "structure": {"cell": {"a": 23.779, "b": 5.034, "c": 8.407, "beta": 103.23}, "sites": [["Zn", "8f", 0.0499, 0.1754, 0.1771], ["Zn", "8f", 0.1271, 0.3166, 0.8795], ["Zn", "8f", 0.2091, 0.3081, 0.211], ["B", "8f", 0.0654, 0.3231, 0.538], ["B", "8f", 0.1871, 0.1851, 0.5196], ["O", "8f", 0.0364, 0.1977, 0.3994], ["O", "8f", 0.0805, 0.1812, 0.6812], ["O", "8f", 0.0811, 0.4131, 0.0404], ["O", "8f", 0.1629, 0.3244, 0.3788], ["O", "8f", 0.1843, 0.0876, 0.0199], ["O", "8f", 0.2153, 0.3154, 0.6596]], "relaxed_in": "r²SCAN", "starting_structure": "a measured one from the Crystallography Open Database"}, "ground_state": {"method": "r²SCAN", "program": "our DFT code", "energy_above_hull_meV_per_atom": 28, "magnetic_order": "none"}, "run_times": {"this_property": ["Our DFT code, r²SCAN single point with Bader charges (44 atoms, 100 k-points): 39 s on 16 vCPUs (AMD EPYC)."]}}